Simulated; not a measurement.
{"formula": "ScHfN", "space_group": "P3m1", "property": "optical response and colour of a metal", "method": {"name": "r²SCAN", "program": "dft", "known_error": "In our tests on 21 metals, its reflectance near 633 nm missed the measured one by 4 percentage points in the median, but by 19 to 28 in copper, TiN and AuAl₂, and in an earlier test by 38 in VN."}, "notes": ["The spectrum is that of independent particles, without local fields or spin–orbit coupling. The free electrons' damping isn't calculated, but taken as 0.1 eV. The transitions between bands are smeared by 0.1 eV, and their lifetimes, which would smooth peaks and dips, are left out.", "A reflectance is a flat surface's at normal incidence, and the colour is that of its mirror reflection in daylight. They and ε are means over polarisations. The film is free-standing and has that mean ε, and the sunlight is AM1.5G. The sphere is far smaller than the wavelength, and a value for a range is a mean over photon energy.", "These are the figures of the magnetic order that is given, and can change much with that order. The plasma energy and colour can be far off if the moments are false.", "The lowest plasmon is taken as the first energy at which ε₁ rises through zero with an ε₂ under 2, or under 5 if that zero is sharp. The strongest peak of energy loss can lie far higher. Over 8 eV ε₁ often grazes zero, so the plasmon can be many eV wide, and another zero could have counted. Its energy hasn't been tested against measurement.", "The remaining notes are on the crystal's structure and ground state.", "r²SCAN can give a metal moments that are too large, or that the real one lacks, and can choose the wrong order."], "caution": "The crystal's structure or ground state is in some doubt; see the notes after the results.", "structure": {"cell": {"a": 3.215, "c": 5.27}, "sites": [["Sc", "1a", 0, 0, 0], ["Hf", "1b", "1/3", "2/3", 0.471], ["N", "1c", "2/3", "1/3", 0.235]], "relaxed_in": "r²SCAN", "starting_structure": "a calculated one from the Alexandria database"}, "values": {"unscreened_plasma_energy_of_free_electrons_eV": 3.26, "least_unscreened_plasma_energy_over_polarisations_eV": 2.37, "polarisation_of_plasmon_and_onset": "across c", "lowest_plasmon_eV": 14.11, "interband_onset_eV": null, "reflectance_percent": {"450 nm": 35, "550 nm": 41, "633 nm": 42, "650 nm": 41}, "permittivity_at_633_nm": {"ε1": 3.5, "ε2": 12}, "interband_ε2": {"0.5 eV": 14, "0.75 eV": 13, "1 eV": 31, "1.25 eV": 26, "1.5 eV": 10, "2 eV": 12, "3 eV": 8.1, "5 eV": 7.5}, "colour_CIELAB": {"L*": 70, "a*": 0, "b*": 7, "C*": 7}, "sunlight_absorbed_by_an_opaque_piece_percent": 54, "daylight_through_a_10_nm_film_percent": 39, "width_of_hyperbolic_range_eV": 0.0, "absorption_of_a_small_sphere_in_water_um2_per_um3": {"400 to 700 nm": 20, "700 to 1350 nm": 8.2}, "mean_interband_ε2_from_800_to_2500_nm": 20}, "ground_state": {"method": "r²SCAN", "program": "dft", "energy_above_hull_meV_per_atom": 109, "magnetic_order": "ferromagnetic", "kind_of_order_is_decided_in_this_method": false}, "notes_on_the_results": {"notes": ["The free electrons' plasma energy is 3.26 eV (3.6 across c and 2.4 along c). The plasmon is given for light polarised across c, where the crystal conducts best. That polarisation's ε₁ first rises through zero at 0.70 eV, but with an ε₂ of 13 that is too damped to count as a plasmon. The lowest zero that is sharp, or has little loss, is the plasmon at 14.11 eV.", "Up to 8 eV, the mean ε₂ of the transitions between bands has local peaks of 39 at 1.1 eV and 7.6 at 5.1 eV. For light polarised across c, the ε₂ of the transitions between bands is already over 1 at 0.3 eV, the lowest energy that is looked at, so no onset is given. A clear window, in which it stays under 1 just above the plasmon, is looked for only where the plasmon lies under 5 eV.", "At 633 nm, depending on the polarisation, it reflects 43% across c and 40% along c, a contrast of 3 points.", "Between 0.5 and 5 eV, a small sphere of it in water absorbs with its most prominent peak at 1.54 eV, where its cross-section for each volume is 15 μm² per μm³ and ε is −2.8 + 10i for the polarisation that absorbs most. By 5 eV that cross-section has risen further, to 39. The sphere's plasmon needs ε₁ near −3.5 and a small ε₂.", "From 0.38 eV to 0.70 eV, ε₁ is negative for one polarisation and positive for another, and that is the widest of several such stretches. But to count as hyperbolic it has to be larger in size than ε₂ in both, and no such range is 0.05 eV wide. Within that stretch it comes nearest at 0.48 eV, where ε is −30 + 19i across c and 8.8 + 31i along c.", "The remaining notes are on the crystal's structure and ground state.", "The magnetic order is undecided, since a rougher run with opposed spins, which are slight within the atomic spheres, ended near or below parallel spins and wasn't followed up."]}, "run_times": {"this_property": ["r²SCAN single point with independent-particle optics (3 atoms, 5,616 k-points, 26 empty bands, spin-polarised): 16 min on 4 vCPUs (AMD EPYC)."]}}